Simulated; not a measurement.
{"formula": "BaWO4", "space_group": "I4_1/a", "property": "cell", "units": {"volume": "Å³ per atom", "a": "Å", "c": "Å"}, "notes": ["A calculated cell leaves out zero-point and thermal expansion, unless its method names them.", "The starting structure is a calculated one from the Materials Project, with 12 atoms in the primitive cell.", "The ground states with a U are in PBE+U (U = 6.2 eV on W).", "A method without structure_from relaxed the crystal itself. Its time sums all of its runs on this crystal, with any search of magnetic orders. A method with structure_from starts from that ground state, whose runs its time leaves out, and so does one with relaxed_again_from, which then relaxes the crystal by its own method. Runs on elements and free atoms, which many crystals share, are mostly left out too. Machines differ, so like runs' times can differ severalfold. K-points are counted before symmetry."], "calculated": {"the local density approximation": [{"method": "LDA", "program": "our DFT code", "values": {"volume": 15.73, "a": 5.546, "c": 12.278}, "vCPU_hours": 0.034, "longest_run": "Our DFT code, LDA single point (12 atoms, 200 k-points): 10 s on 4 vCPUs (Intel Xeon)"}], "GGAs": [{"method": "AM05", "program": "VASP 6.6.1", "values": {"volume": 16.79, "a": 5.636, "c": 12.684}}, {"method": "BLYP", "program": "our DFT code", "values": {"volume": 18.05, "a": 5.759, "c": 13.063}, "vCPU_hours": 0.094, "longest_run": "Our DFT code, BLYP relaxation (12 atoms, 4×4×4 k-mesh, 9 steps): 49 s on 4 vCPUs (Intel Xeon)"}, {"method": "PBE", "program": "VASP 6.6.1", "values": {"volume": 17.36, "a": 5.691, "c": 12.868}}, {"method": "PBE", "program": "our DFT code", "values": {"volume": 17.35, "a": 5.689, "c": 12.867}, "vCPU_hours": 0.07, "longest_run": "Our DFT code, PBE relaxation (12 atoms, 4×4×4 k-mesh, 5 steps): 17 s on 4 vCPUs (Intel Xeon)"}, {"method": "PBEsol", "program": "our DFT code", "values": {"volume": 16.44, "a": 5.605, "c": 12.555}, "vCPU_hours": 0.061, "longest_run": "Our DFT code, PBEsol single point (12 atoms, 4×4×4 k-mesh, spin-polarised): 23 s on 4 vCPUs (Intel Xeon)"}, {"method": "PBEsol", "program": "VASP 6.6.1", "values": {"volume": 16.45, "a": 5.608, "c": 12.554}}, {"method": "revPBE", "program": "our DFT code", "values": {"volume": 18.05, "a": 5.751, "c": 13.098}, "vCPU_hours": 0.1, "longest_run": "Our DFT code, revPBE relaxation (12 atoms, 4×4×4 k-mesh, 9 steps): 59 s on 4 vCPUs (Intel Xeon)"}, {"method": "RPBE", "program": "our DFT code", "values": {"volume": 18.29, "a": 5.773, "c": 13.174}, "vCPU_hours": 0.076, "longest_run": "Our DFT code, RPBE relaxation (12 atoms, 4×4×4 k-mesh, 6 steps): 49 s on 4 vCPUs (Intel Xeon)"}, {"method": "PBEsol, at 300 K with vibrations, on the crystal relaxed again in that", "program": "Our DFT code; the learned potential PET-OMAD; the learned potential PET-MAD; the learned potential PET-OMat", "relaxed_again_from": "r²SCAN", "calculation": "quasi-harmonic phonons", "notes": ["Learned potentials only chose its wavevectors and screened its stability."], "values": {"volume": 16.66}, "details": {"volume": "and 16.44 without them"}, "vCPU_hours": 1.4, "longest_run": "Our DFT code, PBEsol relaxation (12 atoms, 4×4×4 k-mesh, 6 steps): 39 s on 4 vCPUs (Intel Xeon)"}], "GGAs with dispersion forces": [{"method": "BEEF-vdW", "program": "VASP 6.6.1", "values": {"volume": 17.73, "a": 5.717, "c": 13.019}}, {"method": "optB86b-vdW", "program": "VASP 6.6.1", "values": {"volume": 16.72, "a": 5.628, "c": 12.67}}, {"method": "optB88-vdW", "program": "VASP 6.6.1", "values": {"volume": 16.88, "a": 5.644, "c": 12.718}}, {"method": "PBE+D3", "program": "our DFT code", "values": {"volume": 16.88, "a": 5.645, "c": 12.714}, "vCPU_hours": 0.074, "longest_run": "Our DFT code, PBE+D3 single point (12 atoms, 4×4×4 k-mesh, spin-polarised): 26 s on 4 vCPUs (Intel Xeon)"}, {"method": "rev-vdW-DF2", "program": "VASP 6.6.1", "values": {"volume": 16.79, "a": 5.635, "c": 12.69}}, {"method": "revPBE+D3", "program": "our DFT code", "values": {"volume": 17.09, "a": 5.662, "c": 12.792}, "vCPU_hours": 0.091, "longest_run": "Our DFT code, revPBE+D3 relaxation (12 atoms, 4×4×4 k-mesh, 6 steps): 46 s on 4 vCPUs (Intel Xeon)"}, {"method": "rVV10", "program": "VASP 6.6.1", "values": {"volume": 17.02, "a": 5.667, "c": 12.723}}, {"method": "vdW-DF-cx", "program": "VASP 6.6.1", "values": {"volume": 16.57, "a": 5.615, "c": 12.618}}, {"method": "vdW-DF2", "program": "VASP 6.6.1", "values": {"volume": 17.96, "a": 5.748, "c": 13.048}}, {"method": "vdW-DF3-opt2", "program": "VASP 6.6.1", "values": {"volume": 16.67, "a": 5.624, "c": 12.65}}], "meta-GGAs": [{"method": "LAK", "program": "VASP 6.6.1", "values": {"volume": 17.12, "a": 5.675, "c": 12.757}}, {"method": "MS2", "program": "VASP 6.6.1", "values": {"volume": 16.78, "a": 5.633, "c": 12.693}}, {"method": "revTPSS", "program": "VASP 6.6.1", "values": {"volume": 16.91, "a": 5.655, "c": 12.69}}, {"method": "r²SCAN", "program": "our DFT code", "values": {"volume": 16.84, "a": 5.644, "c": 12.687}, "vCPU_hours": 0.18, "longest_run": "Our DFT code, r²SCAN single point (12 atoms, 200 k-points): 16 s on 16 vCPUs (Intel Xeon)"}, {"method": "r²SCAN", "program": "VASP 6.6.1", "values": {"volume": 16.84, "a": 5.643, "c": 12.69}}, {"method": "r²SCAN", "program": "ABINIT 10.8.3", "values": {"volume": 17.02, "a": 5.662, "c": 12.741}}, {"method": "r²SCAN+D3", "program": "our DFT code", "values": {"volume": 16.62, "a": 5.623, "c": 12.616}, "vCPU_hours": 0.13, "longest_run": "Our DFT code, r²SCAN+D3 relaxation (12 atoms, 4×4×4 k-mesh, 5 steps): 49 s on 4 vCPUs (Intel Xeon)"}, {"method": "r²SCAN+D4", "program": "our DFT code", "values": {"volume": 16.65, "a": 5.626, "c": 12.627}, "vCPU_hours": 0.13, "longest_run": "Our DFT code, r²SCAN+D4 single point (12 atoms, 4×4×4 k-mesh, spin-polarised): 50 s on 4 vCPUs (Intel Xeon)"}, {"method": "r²SCAN+rVV10", "program": "our DFT code", "values": {"volume": 16.51, "a": 5.613, "c": 12.58}, "vCPU_hours": 0.21, "longest_run": "Our DFT code, r²SCAN+rVV10 single point (12 atoms, 4×4×4 k-mesh, spin-polarised): 58 s on 4 vCPUs (Intel Xeon)"}, {"method": "SCAN", "program": "VASP 6.6.1", "values": {"volume": 16.69, "a": 5.627, "c": 12.65}}, {"method": "r²SCAN, at 300 K with vibrations", "program": "Our DFT code; the learned potential PET-OMAD; the learned potential PET-MAD; the learned potential PET-OMat", "structure_from": "r²SCAN", "calculation": "quasi-harmonic phonons", "notes": ["Learned potentials only chose its wavevectors and screened its stability."], "values": {"volume": 17.06}, "details": {"volume": "and 16.84 without them"}, "vCPU_hours": 4.1, "longest_run": "Our DFT code, r²SCAN single point (24 atoms, 24 k-points): 1.9 min on 4 vCPUs (Intel Xeon)"}], "functionals with a Hubbard U": [{"method": "PBE+U", "program": "our DFT code", "values": {"volume": 17.36, "a": 5.703, "c": 12.81}, "vCPU_hours": 0.18, "longest_run": "Our DFT code, PBE+U relaxation (12 atoms, 4×4×4 k-mesh, 6 steps): 63 s on 4 vCPUs (Intel Xeon)"}], "hybrid functionals": [{"method": "B3LYP", "program": "our DFT code", "values": {"volume": 17.54, "a": 5.71, "c": 12.911}, "vCPU_hours": 1.1, "longest_run": "Our DFT code, B3LYP relaxation (12 atoms, 16 k-points, 7 steps): 2.8 min on 16 vCPUs (Intel Xeon)"}, {"method": "HSE06", "program": "our DFT code", "values": {"volume": 16.97, "a": 5.657, "c": 12.725}, "vCPU_hours": 1.3, "longest_run": "Our DFT code, HSE06 relaxation (12 atoms, 16 k-points, 5 steps): 3.4 min on 16 vCPUs (Intel Xeon)"}, {"method": "HSE06", "program": "VASP 6.6.1", "values": {"volume": 16.97, "a": 5.655, "c": 12.734}}, {"method": "HSE06+D3", "program": "our DFT code", "values": {"volume": 16.37, "a": 5.599, "c": 12.533}, "vCPU_hours": 1.1, "longest_run": "Our DFT code, HSE06+D3 relaxation (12 atoms, 16 k-points, 5 steps): 3.0 min on 16 vCPUs (Intel Xeon)"}, {"method": "HSEsol", "program": "our DFT code", "values": {"volume": 16.31, "a": 5.598, "c": 12.492}, "vCPU_hours": 1.1, "longest_run": "Our DFT code, HSEsol relaxation (12 atoms, 16 k-points, 6 steps): 3.0 min on 16 vCPUs (Intel Xeon)"}, {"method": "PBE0", "program": "our DFT code", "values": {"volume": 16.93, "a": 5.654, "c": 12.707}, "vCPU_hours": 1.0, "longest_run": "Our DFT code, PBE0 relaxation (12 atoms, 16 k-points, 5 steps): 2.5 min on 16 vCPUs (Intel Xeon)"}, {"method": "r²SCAN0", "program": "our DFT code", "values": {"volume": 16.64, "a": 5.628, "c": 12.608}, "vCPU_hours": 0.71, "longest_run": "Our DFT code, r²SCAN0 single point with band energies (12 atoms, 32 k-points, bands at 3 k-points): 73 s on 16 vCPUs (AMD EPYC)"}, {"method": "r²SCANh", "program": "our DFT code", "values": {"volume": 16.78, "a": 5.642, "c": 12.654}, "vCPU_hours": 0.91, "longest_run": "Our DFT code, r²SCANh relaxation (12 atoms, 16 k-points, 4 steps): 90 s on 16 vCPUs (Intel Xeon)"}], "quantum Monte Carlo and coupled clusters": [{"method": "AFQMC", "program": "Our DFT code; VASP 6.6.1", "structure_from": "r²SCAN", "calculation": "AFQMC on the volume", "qualified_as": {"volume": "in a supercell of 12 atoms, carried to the infinite crystal by the RPA"}, "uncertainty_of_the_calculation": {"volume": 0.57}, "notes": ["Our DFT code calculated the energy by auxiliary-field quantum Monte Carlo (AFQMC) at 15.24, 16.84 and 18.61 Å³ per atom, in a supercell of 12 atoms at one k-point, with a basis made from PBEsol's orbitals. VASP carried it to the infinite crystal by the random-phase approximation (RPA) on Hartree–Fock orbitals. The cell's shape changes as it does under a slight pressure in r²SCAN. At each volume, r²SCAN relaxed the atoms."], "values": {"volume": 16.52}, "notes_on_the_results": {"notes": ["No volume for a crystal with W was among our tests of AFQMC, so the error may be larger."]}}]}, "without_a_value": [{"methods": ["r²SCAN-L in VASP"], "why": "Our set-up doesn't run it."}, {"methods": ["OFR2 in VASP"], "why": "Our set-up doesn't run it."}]}